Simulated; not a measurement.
{"formula": "Sn", "space_group": "I4/m", "property": "relaxed structure and formation energy", "method": {"name": "r²SCAN", "program": "dft", "known_error": "On elements in our tests, it missed measured volumes by 1.5% on average. Its competing phases and elements may have used any of our builds. Put on one zero, their energies agreed within 0.13 meV per atom in nine of ten, but about one magnetic run in fifty ended in another state."}, "notes": ["A learned potential took the relaxation's first steps, and DFT finished it. No distortion of lower symmetry was looked for, except any that an order of spins or orbitals brings, so the crystal may be unstable against one.", "The values with spin–orbit coupling rest on a further run, with no atom moved. All the others leave it out.", "The hull is built from a list of measured and predicted phases of these elements, in the same method. Most of those were relaxed by a learned potential and then loosely by DFT, which in a few left the potential's cell as it was.", "The states at the Fermi level are averaged over about 0.1 eV.", "A label such as Sn1 counts that element's sites, in the structure's order.", "The formation energy is relative to grey Sn.", "r²SCAN puts grey tin, the reference for Sn, about 0.1 eV per atom too far below white tin, the metal (against the real difference in Mehl et al., arXiv:2010.07168). So a metal's formation energy can be about 0.1 eV too high for each Sn atom, as our fit to measured intermetallics also finds, with a wide scatter. That changes its energy above the hull only where elemental Sn is a competing phase."], "values": {"formation_energy_eV_per_atom": 0.183, "energy_above_hull_meV_per_atom": 183, "cohesive_energy_eV_per_atom": 3.08, "band_gap_eV": 0.0, "states_at_fermi_level_per_eV_per_atom": 0.47, "unenhanced_sommerfeld_coefficient_mJ_per_K2_per_mol_of_atoms": 1.11, "density_g_per_cm3": 7.04, "volume_Å3_per_atom": 27.99, "magnetic_order": "none", "formation_energy_with_spin_orbit_eV_per_atom": 0.186, "band_gap_with_spin_orbit_eV": 0.0, "states_at_fermi_level_with_spin_orbit_per_eV_per_atom": 0.47, "dimensions_of_bonding": 3, "is_polar": false, "nearest_neighbours_Å": {"Sn–Sn": 3.02}, "neighbours": {"Sn1": "9 Sn (1 at 3.06, 4 at 3.23 and 4 at 3.33 Å)", "Sn2": "7 Sn (2 at 3.02, 1 at 3.06 and 4 at 3.23 Å) [distorted pentagonal bipyramid]"}}, "measured": ["Measured on Sn (white, I41/amd): Sommerfeld coefficient 1.75 mJ/(K²·mol of atoms).", "Measured on Sn (I41/amd): Sommerfeld coefficient 1.84 mJ/(K²·mol of atoms) (rough value, low-temperature heat capacity).", "Measured on Sn (white, I41/amd): Sommerfeld coefficient 1.82 mJ/(K²·mol of atoms) (low-temperature calorimetry).", "Measured on Sn (α, Fd-3m): band gap 0.0 eV (300 K).", "Measured on Sn (α): band gap 0.0 eV (300 K, direct).", "Measured on Sn (I41/amd): cohesive energy 302.1 kJ/mol (atomization enthalpy at 298 K).", "Measured on Sn (I41/amd): cohesive energy 303 kJ/mol (atomisation enthalpy).", "Measured on Sn (white tin, I41/amd): cohesive energy 3.13 eV per atom (heat of sublimation).", "Measured on Sn (white tin (β, body-centred tetragonal), I41/amd): density 7.3 g/cm³.", "Measured on Sn (white tin, I41/amd): density 7.3 g/cm³ (293 K).", "Measured on Sn (β (white), I41/amd): density 7290 kg/m³, or 7.29 g/cm³ (293 K).", "Measured on Sn (gray, Fd-3m): formation enthalpy -0.5 kcal/mol (298 K).", "Measured on Sn (grey, Fd-3m): formation enthalpy -2.09 kJ/mol (298 K, relative to white Sn).", "Measured on Sn (gray, Fd-3m): formation enthalpy -2.1 kJ/mol (298 K, relative to white Sn).", "Measured on Sn (I41/amd): volume 27.05 Å³/atom (diffraction).", "Measured on Sn (I41/amd): volume 27.06 Å³/atom (298 K, diffraction)."], "structure": {"cell": {"a": 11.766, "c": 3.235}, "sites": [["Sn", "8h", 0.1169, 0.3702, 0], ["Sn", "8h", 0.3669, 0.6234, 0]], "relaxed_in": "r²SCAN", "before_relaxation": {"source": "a calculated one from the Alexandria database", "space_group": "I4/m", "cell": {"a": 11.747, "c": 3.314}, "sites": [["Sn", "8h", 0.1177, 0.3743, 0], ["Sn", "8h", 0.3615, 0.6197, 0]]}}, "notes_on_the_results": {"notes": ["Another structure of this formula, a measured one (COD 9008568) in space group Fd-3m, lies 183 meV per atom below the crystal. That structure has a formation energy of 0.000 eV per atom and 35.6 Å³ per atom, and is listed with 2 atoms in its primitive cell. On its own mesh of k-points, that structure's gap is zero in r²SCAN.", "No moments survive from a start with parallel spins."]}, "run_times": {"relaxation_and_ground_state": ["The learned potential PET-MAD, first guess at the structure, which DFT may not use (8 atoms): 14 s on 4 vCPUs (Intel Xeon).", "r²SCAN single point (8 atoms, 40 k-points, spin-polarised): 13 s on 4 vCPUs (Intel Xeon).", "r²SCAN relaxation, 2 runs (8 atoms, 6 steps): 8 s (192 k-points) and 9 s (375 k-points) on 16 vCPUs (Intel Xeon).", "r²SCAN single point with band energies (8 atoms, 192 k-points, bands at 168 k-points): 9 s on 16 vCPUs (Intel Xeon).", "r²SCAN single point with density of states (8 atoms, 81 k-points, 648-point k-mesh for the density of states): 21 s on 4 vCPUs (Intel Xeon).", "r²SCAN+SOC single point with density of states (8 atoms, 81 k-points, 648-point k-mesh for the density of states): 13 s on 16 vCPUs (Intel Xeon).", "Together these used 14 vCPU-minutes."]}}